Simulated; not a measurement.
{"formula": "K3Ca2UTe6", "space_group": "C2/m", "property": "lattice thermal conductivity", "of": {"temperature_K": 300}, "method": {"name": "the phonons' Boltzmann equation with three-phonon, four-phonon and isotope scattering but none by spins, and wave-like tunnelling between branches, on forces from r²SCAN+rVV10", "program": "The DFT code, phono3py 4.13 and FourPhonon 1.3, with our own scripts for the force constants", "known_error": "In our test of r²SCAN near 300 K on 44 crystals that are bonded in three dimensions, it lay typically 13% above single crystals' measured values and 50% above polycrystals', and one in ten was off by a factor of 2. None of those was a metal or a magnet, or held hydrogen."}, "notes": ["The crystal is taken as perfectly ordered, and any mixing of its elements on one kind of site, as in a solid solution, would usually lower the conductivity, and greatly if their masses differ widely.", "The conductivity is a mean over directions, for the perfect lattice as it is at 0 K, whether or not that survives to this temperature.", "The forces are those of the antiferromagnetic state that was calculated, at 0 K. Heat that the spins carry is left out, and so is their scattering of phonons. That scattering would lower the lattice's part, above all where the spins are disordered. In our test at 300 K, MnF₂, MnO and MnTe, and NiO and Fe₂O₃ with a U, came out at 0.7 to 1.4 times their measured conductivities, but Cr₂O₃ at 3.4 times.", "The strongest bonds set the cubic forces' share, which says little of a loosely held atom.", "The carriers' medians are weighted by the heat that each mode carries, and that of the free path needn't be the product of the other two. These medians follow whichever modes still carry the heat, so more scattering can raise them.", "Branches are counted from the lowest at each wavevector.", "The phonons' mesh has 810 wavevectors, and a listed mode's share of the heat is that of all its equivalent wavevectors together. The modes nearest Γ also stand for the longer waves that the mesh misses, so their shares, and those of the lowest frequencies, depend on the mesh.", "Tunnelling between branches is in the conductivity, and is left out of the shares of the heat and of the medians.", "An element's sites are numbered in the order in which the structure lists them.", "The heat capacity and the diffusivity too are the vibrations' alone.", "Wavevectors q are in the reciprocal axes of the conventional cell.", "The vibrations are calculated without spin–orbit coupling, which can shift them with such heavy atoms.", "The remaining notes are on the crystal's structure and ground state.", "A partly filled 5f shell has several states in r²SCAN, and a calculation can end in one that is up to 0.1 eV per atom above the lowest, with another gap and another ranking of the magnetic orders.", "The ground state's moments on uranium are the spins alone, without the orbital moments that spin–orbit coupling brings. The real moments on uranium, and their order, may be quite different, or they may vanish.", "With moments on an open 5f shell, the gap in r²SCAN+rVV10 was typically one to two thirds of HSE06's in our tests, both without spin–orbit coupling, which may narrow them.", "With spin–orbit coupling a gap in r²SCAN+rVV10 is usually too narrow, so it needn't be nearer the real one than the gap without.", "r²SCAN+rVV10 can choose the wrong magnetic order, or give one to a crystal that really has none."], "caution": "Some of these results are doubtful; see the notes after them.", "values": {"conductivity_W_per_m_K": 1.9, "conductivity_by_axis_W_per_m_K": {"a": 2.3, "b": 1.9, "c": 1.6}, "principal_conductivities_W_per_m_K": [1.4, 1.9, 2.3], "isotopically_pure_conductivity_W_per_m_K": 1.9, "conductivity_in_100_nm_grains_W_per_m_K": 1.4, "conductivity_by_axis_within_one_100_nm_grain_W_per_m_K": {"a": 1.7, "b": 1.4, "c": 1.2}, "frequency_below_which_heat_is_carried_in_100_nm_grains_cm-1": {"50%": 42, "90%": 77}, "percent_of_heat_by_the_lowest_three_branches_in_100_nm_grains": 59, "lattice_thermal_diffusivity_mm2_per_s": 1.7, "isochoric_heat_capacity_MJ_per_m3_K": 1.13, "heat_carriers": {"median_free_path_nm": 22, "median_speed_km_per_s": 1.4, "median_lifetime_ps": 15, "percent_of_heat_capacity_that_carries_half_the_heat": 2.7}, "frequency_below_which_heat_is_carried_cm-1": {"50%": 36, "90%": 72}, "percent_of_heat_by_frequency_cm-1": {"0 to 10": 4, "10 to 20": 18, "20 to 30": 17, "30 to 40": 19, "40 to 50": 12, "50 to 60": 11, "60 to 70": 8, "70 to 80": 5, "80 to 90": 2, "over 90": 4}, "percent_of_heat_by_branch": {"1": 29, "2": 19, "3": 20, "4": 5, "5": 4, "6": 6, "7 to 36": 18}, "modes_that_carry_the_most_heat": [{"branch": 3, "at": "q = (1/9, 0, 0)", "equivalent_wavevectors": 2, "frequency_cm-1": 15, "speed_km_per_s": 3.0, "lifetime_ps": 110, "percent_of_heat": 2.5}, {"branch": 3, "at": "q = (0, 0, 1/9)", "equivalent_wavevectors": 2, "frequency_cm-1": 14, "speed_km_per_s": 3.0, "lifetime_ps": 84, "percent_of_heat": 1.6}, {"branch": 1, "at": "q = (0, 1/5, 1/9)", "equivalent_wavevectors": 4, "frequency_cm-1": 11, "speed_km_per_s": 1.9, "lifetime_ps": 110, "percent_of_heat": 1.6}, {"branch": 1, "at": "q = (1/9, 0, −1/9)", "equivalent_wavevectors": 2, "frequency_cm-1": 8, "speed_km_per_s": 1.5, "lifetime_ps": 230, "percent_of_heat": 1.2}, {"branch": 1, "at": "q = (0, 1/5, 0)", "equivalent_wavevectors": 2, "frequency_cm-1": 7, "speed_km_per_s": 1.4, "lifetime_ps": 230, "percent_of_heat": 1.2}, {"branch": 3, "at": "q = (0, 1/5, 0)", "equivalent_wavevectors": 2, "frequency_cm-1": 16, "speed_km_per_s": 3.2, "lifetime_ps": 44, "percent_of_heat": 1.2}, {"branch": 2, "at": "q = (1/9, 0, −1/9)", "equivalent_wavevectors": 2, "frequency_cm-1": 9, "speed_km_per_s": 1.5, "lifetime_ps": 210, "percent_of_heat": 1.2}, {"branch": 1, "at": "q = (1/9, 1/5, −2/9)", "equivalent_wavevectors": 4, "frequency_cm-1": 17, "speed_km_per_s": 1.8, "lifetime_ps": 88, "percent_of_heat": 0.9}], "heat_capacity_weighted_anharmonic_linewidth_percent_of_frequency": 1.7, "cubic_forces_at_classical_thermal_displacements_percent_of_harmonic": 22, "four_phonon_percent_of_heat_carrying_phonons_scattering": 9, "tunnelling_percent_of_conductivity": 5}, "structure": {"cell": {"a": 7.841, "b": 13.574, "c": 8.473, "beta": 107.95}, "sites": [["K", "2a", 0, 0, 0], ["K", "4g", 0, 0.3279, 0], ["Ca", "4h", 0, 0.1659, 0.5], ["U", "2d", 0, 0.5, 0.5], ["Te", "4i", 0.2556, 0, 0.7133], ["Te", "8j", 0.2289, 0.3414, 0.7116]], "relaxed_in": "r²SCAN+rVV10", "starting_structure": "a calculated one from the Alexandria database"}, "ground_state": {"method": "r²SCAN+rVV10", "program": "dft", "energy_above_hull_meV_per_atom": 0, "magnetic_order": "antiferromagnetic"}, "notes_on_the_results": {"notes": ["The force constants were fitted to the forces in 58 randomly displaced supercells, without the long-range forces of Born charges, which couldn't be calculated.", "The direction of the lowest principal value lies 8° from the normal to a and b.", "The conductivity would be 10% higher without four-phonon scattering, and unchanged in the relaxation-time approximation.", "Our own correction for the longest sound waves, which phono3py's mesh samples poorly, gives 7% of the conductivity.", "The grains' walls are taken to scatter every phonon. The conductivity in grains includes 0.10 W/(m K) of tunnelling, which was calculated again with the walls' scattering added to the modes' widths. The values by axis within one grain include tunnelling.", "Tunnelling isn't calculated again for the mean values without four-phonon scattering and with one isotope of each element, but is held at 0.10 W/(m K).", "By the fitted force constants, the lowest optical mode at Γ is 57 cm⁻¹, with 83% of its kinetic energy on Te (61% on Te2 and 22% on Te1) and 10% on Ca; and the lowest mode of the waves that double the cell, at q = (0, 0, 1/2), is 31 cm⁻¹, moving the atoms mostly along b, with 65% of its kinetic energy on Te (44% on Te2 and 21% on Te1) and 27% on U. Under 40 cm⁻¹ the fit can be off by tens of cm⁻¹, and can hide a weak instability. A mode can be low because its atoms are heavy, so these shares needn't show which atom is held most loosely.", "A separate calculation of its harmonic spectrum, by frozen waves, found no imaginary mode at its own wavevectors.", "The remaining notes are on the crystal's structure and ground state.", "The ground state's band edges weren't searched for again with spin–orbit coupling, so its gap with that may be too wide."]}, "run_times": {"this_property": ["Drawing of randomly displaced supercells: 1 s on 4 vCPUs (Intel Xeon).", "r²SCAN+rVV10 single point, 62 runs (spin-polarised): from 79 s (72 atoms, 4 k-points) to 23 min (120 atoms, 4 k-points) on 16 vCPUs (Intel Xeon), summing to 3.8 h.", "PBEsol+U single point, 4 runs (24 atoms, spin-polarised): from 30 s (9 k-points, light settings) to 2.5 min (12 k-points) on 4 vCPUs (Intel Xeon), summing to 5.2 min.", "PBEsol+U search for the lowest filling of the orbitals, 2 runs (24 atoms, 4 k-points, spin-polarised, light settings): 35 s to 5.5 min each on 4 vCPUs (Intel Xeon).", "PBEsol+U relaxation, 2 runs (24 atoms, spin-polarised): 6.0 min (54 k-points, 7 steps) and 7.0 min (120 k-points, 2 steps) on 16 vCPUs (Intel Xeon).", "PBEsol+U single point with band energies, 3 runs (24 atoms, 120 k-points, spin-polarised): from 2.8 min (bands at 15 k-points) to 4.0 min (bands at 105 k-points) on 16 vCPUs (Intel Xeon), summing to 10 min.", "phono3py and FourPhonon, phonon Boltzmann transport with three-phonon scattering and randomly sampled four-phonon processes, after a fit of force constants to given forces (12 atoms, 810 three-phonon q-points): 6.7 min on 16 vCPUs (AMD EPYC).", "Together these used 70 vCPU-hours."]}}